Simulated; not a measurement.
{"formula": "Li2In2SiSe6", "space_group": "Cc", "property": "relaxed structure and ground state", "method": {"name": "optB86b-vdW", "program": "VASP 6.6.1", "in_general": "The crystal is relaxed with density functional theory in VASP, a plane-wave PAW code, using optB86b-vdW, a nonlocal van der Waals functional, with spin. DFT starts from a learned potential's guess (PET-MAD or PET-OMat) where that lies near the starting structure, and from the starting structure too where the guess goes far. A few collinear magnetic orders are tried wherever a moment survives, and the relaxation keeps the starting symmetry unless such an order lowers it. All this is at 0 K, for perfectly ordered crystals, without zero-point energy, spin–orbit coupling or a Hubbard U. VASP gives the energies, forces and stresses, and our own optimiser moves the atoms and the cell, with the stress corrected for the finite cutoff."}, "values": {"volume_Å3_per_atom": 25.29, "density_g_per_cm3": 4.45, "formation_energy_eV_per_atom": -0.742, "band_gap_eV": 1.4, "least_direct_gap_eV": 1.4, "magnetic_order": "none"}, "structure": {"cell": {"a": 12.707, "b": 7.362, "c": 12.662, "beta": 110.07}, "sites": [["Li", "4a", 0, 0.1029, 0], ["Li", "4a", 0.2119, 0.3075, 0.6672], ["In", "4a", 0.0234, 0.401, 0.3146], ["In", "4a", 0.3439, 0.068, 0.0114], ["Si", "4a", 0.2761, 0.2323, 0.2532], ["Se", "4a", 0.0198, 0.2526, 0.5015], ["Se", "4a", 0.1965, 0.2685, 0.0635], ["Se", "4a", 0.2039, 0.0226, 0.8027], ["Se", "4a", 0.2339, 0.4796, 0.3404], ["Se", "4a", 0.3958, 0.2408, 0.6229], ["Se", "4a", 0.4658, 0.2503, 0.3014]], "relaxed_in": "optB86b-vdW", "starting_structure": "a measured one from the Crystallography Open Database", "before_relaxation": {"space_group": "Cc", "cell": {"a": 12.621, "b": 7.379, "c": 12.58, "beta": 109.7}, "sites": [["Li", "4a", 0, 0.099, 0], ["Li", "4a", 0.2094, 0.312, 0.6569], ["In", "4a", 0.0208, 0.4053, 0.3112], ["In", "4a", 0.3433, 0.0672, 0.0079], ["Si", "4a", 0.2745, 0.2318, 0.2524], ["Se", "4a", 0.0157, 0.2563, 0.4948], ["Se", "4a", 0.1995, 0.2632, 0.0634], ["Se", "4a", 0.2034, 0.0186, 0.8032], ["Se", "4a", 0.2287, 0.4793, 0.3331], ["Se", "4a", 0.3962, 0.2323, 0.6213], ["Se", "4a", 0.4631, 0.2473, 0.3029]]}}, "measured": ["Measured at an unlisted temperature: a = 12.621 Å, b = 7.379 Å, c = 12.580 Å and β = 109.70° (Yin et al., Inorganic Chemistry, 2012; COD 4329225). The relaxed volume is 0.9% larger. In the measured cell, the relaxed fractional coordinates put every atom within 0.10 Å of its measured place."], "notes_on_the_results": {"notes": ["Relaxed Li₂In₂SiSe₆: space group Cc, 22 atoms in the primitive cell, 25.29 Å³ per atom, 4.45 g/cm³", "Neighbours: Li1 has 5 Se (3 at 2.63, 1 at 2.64 and 1 at 3.35 Å) [1 more Se at 3.93 Å]. Li2 has 5 Se (4 at 2.63 to 2.73 and 1 at 3.37 Å). In1 and In2 have 4 Se at 2.62 to 2.66 Å [InSe₄, with angles of 92 to 119°]. Si has 4 Se (1 at 2.27, 2 at 2.28 and 1 at 2.29 Å) [SiSe₄ tetrahedron, angles 103 to 118°]. Se1 and Se5 have 2 In at 2.62 to 2.64 Å and 2 Li at 2.63 to 2.65 Å. Se2 and Se4 have 1 Si at 2.28 to 2.29 Å, 1 In at 2.64 to 2.65 Å and 2 Li (1 at 2.63 to 2.64 and 1 at 3.35 to 3.37 Å). Se3 and Se6 have 1 Si at 2.27 to 2.28 Å, 1 In at 2.65 to 2.66 Å and 1 Li at 2.63 to 2.73 Å. The shortest Li–Si distance is 3.57 Å, In–Si 3.66 Å, In–In 3.92 Å and Li–In 3.98 Å.", "DFT ends in this structure both from the starting structure and from a learned potential's guess.", "Formation energy: −0.742 eV per atom, from bcc Li (space group Im-3m), tetragonal In (space group I4/mmm), Si (space group Fd-3m) and trigonal Se (space group P3_121).", "Magnetism: no moments survive from a start with parallel spins.", "Band gap (optB86b-vdW): 1.40 eV, direct, at Γ."]}, "run_times": {"this_calculation": ["The learned potential PET-MAD, first guess at the structure, which DFT may not use (22 atoms): 19 s on 4 vCPUs (AMD EPYC).", "VASP, optB86b-vdW single point, 3 runs (22 atoms): from 1.9 min (15 k-points, spin-polarised, light settings) to 2.5 min (32 k-points) on 32 vCPUs (AMD EPYC), summing to 6.5 min.", "The learned potential PET-OMat, finite-difference Hessian to precondition DFT's relaxation, 2 runs (22 atoms): 15 to 17 s each on 4 vCPUs (AMD EPYC).", "VASP, optB86b-vdW relaxation, 2 runs (22 atoms): 4.0 min (9 k-points, 5 steps) and 5.2 min (15 k-points, 4 steps) on 32 vCPUs (AMD EPYC).", "VASP, optB86b-vdW single point with band energies (22 atoms, 18 k-points, bands at 59 k-points): 6.3 min on 32 vCPUs (AMD EPYC).", "Together these used 12 vCPU-hours."]}}